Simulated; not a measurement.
{"formula": "La4IrZn", "space_group": "F-43m", "property": "optical response and colour of a metal", "method": {"name": "r²SCAN", "program": "dft", "known_error": "In our tests on 21 metals, its reflectance near 633 nm missed the measured one by 4 percentage points in the median, but by 19 to 28 in copper, TiN and AuAl₂, and in an earlier test by 38 in VN."}, "notes": ["The spectrum is that of independent particles, without local fields or spin–orbit coupling. The free electrons' damping isn't calculated, but taken as 0.1 eV. The transitions between bands are smeared by 0.1 eV, and their lifetimes, which would smooth peaks and dips, are left out.", "A reflectance is a flat surface's at normal incidence, and the colour is that of its mirror reflection in daylight. They and ε are means over polarisations. The film is free-standing and has that mean ε, and the sunlight is AM1.5G. The sphere is far smaller than the wavelength, and a value for a range is a mean over photon energy.", "r²SCAN misplaces the f levels of La, so the transitions from or to them are unreliable.", "The lowest plasmon is taken as the first energy at which ε₁ rises through zero with an ε₂ under 2, or under 5 if that zero is sharp. The strongest peak of energy loss can lie far higher. Over 8 eV ε₁ often grazes zero, so the plasmon can be many eV wide, and another zero could have counted. Its energy hasn't been tested against measurement."], "structure": {"cell": {"a": 14.117}, "sites": [["La", "16e", 0.0995, 0.0995, 0.0995], ["La", "24f", 0.3102, 0, 0], ["La", "24g", 0.5564, 0.25, 0.25], ["Ir", "16e", 0.8909, 0.8909, 0.8909], ["Zn", "16e", 0.3248, 0.3248, 0.3248]], "relaxed_in": "r²SCAN", "starting_structure": "a calculated one from the Alexandria database"}, "values": {"unscreened_plasma_energy_of_free_electrons_eV": 1.42, "lowest_plasmon_eV": 10.7, "interband_onset_eV": null, "reflectance_percent": {"450 nm": 51, "550 nm": 67, "633 nm": 68, "650 nm": 68}, "permittivity_at_633_nm": {"ε1": -13, "ε2": 21}, "interband_ε2": {"0.5 eV": 117, "0.75 eV": 69, "1 eV": 54, "1.25 eV": 48, "1.5 eV": 35, "2 eV": 19, "3 eV": 9.7, "5 eV": 6.4}, "plasmonic_quality_−ε1/ε2_at_633_nm": 0.63, "colour_CIELAB": {"L*": 85, "a*": -3, "b*": 13, "C*": 13}, "sunlight_absorbed_by_an_opaque_piece_percent": 34, "daylight_through_a_10_nm_film_percent": 26, "absorption_of_a_small_sphere_in_water_um2_per_um3": {"400 to 700 nm": 21, "700 to 1350 nm": 3.6}, "mean_interband_ε2_from_800_to_2500_nm": 61}, "ground_state": {"method": "r²SCAN", "program": "dft", "energy_above_hull_meV_per_atom": 11, "magnetic_order": "none"}, "notes_on_the_results": {"notes": ["With the transitions between bands, the lowest plasmon lies at 10.70 eV, where the mean ε₁ rises through zero and ε₂, with the free electrons' part, is 0.67.", "The mean ε₂ of the transitions between bands is already over 1 at 0.3 eV, the lowest energy that is looked at, so no onset is given. A clear window, in which it stays under 1 just above the plasmon, is looked for only where the plasmon lies under 5 eV.", "The absorption of a small sphere of it in water has no strong, clear peak between 0.5 and 5 eV, but rises to 83 μm² per μm³ by 5 eV. The sphere's plasmon needs ε₁ near −3.5 and a small ε₂."]}, "run_times": {"this_property": ["r²SCAN single point with independent-particle optics (24 atoms, 5×5×5 k-mesh, 550 bands, k·p interpolation between the k-points): 11 min on 4 vCPUs (Intel Xeon)."]}}